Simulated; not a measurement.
{"formula": "Y2Rh3Ir3B4", "space_group": "P2/m", "property": "Mössbauer parameters", "of": {"nucleus": "193Ir"}, "method": {"name": "r²SCAN", "program": "dft", "known_error": "These runs use's own PAW data, which differ from the ground state's."}, "notes": ["Spin–orbit coupling is left out, which can move the gradients at and beside Ir. In our tests it moved some heavy elements' by next to nothing, and Bi's in Bi₂Se₃ by over half."], "structure": {"cell": {"a": 5.406, "b": 3.126, "c": 9.391, "beta": 90.09}, "sites": [["Y", "2m", 0.2494, 0, 0.2501], ["Rh", "1b", 0, 0.5, 0], ["Rh", "1e", 0.5, 0.5, 0], ["Rh", "1f", 0, 0.5, 0.5], ["Ir", "1h", 0.5, 0.5, 0.5], ["Ir", "2n", 0.2494, 0.5, 0.7506], ["B", "2m", 0.2505, 0, 0.5837], ["B", "2m", 0.2499, 0, 0.9158]], "relaxed_in": "r²SCAN", "starting_structure": "a guess, made by putting other elements into another crystal's structure, and relaxing or resizing it with learned potentials"}, "values": {"sites": {"Ir1": {"isomer_shift_mm_per_s": 0.19, "quadrupole_splitting_mm_per_s": 3.04, "Vzz_1e21_V_per_m2": 18.7, "asymmetry": 0.58, "Vzz_axis": "along b"}, "Ir2": {"isomer_shift_mm_per_s": 0.26, "quadrupole_splitting_mm_per_s": 3.23, "Vzz_1e21_V_per_m2": 19.3, "asymmetry": 0.74, "Vzz_axis": "along b"}}, "mean_isomer_shift_mm_per_s": 0.24}, "ground_state": {"method": "r²SCAN", "program": "dft", "energy_above_hull_meV_per_atom": 22, "magnetic_order": "none"}, "notes_on_the_results": {"notes": ["The parameters are for atoms at rest. Velocities are for the γ ray of 73 keV. The splitting has the sign of eQVzz, for the ground level's tabulated quadrupole moment Q of +751 mb (Stone, IAEA, INDC(NDS)-0833, 2021). A site's number counts its element's sites in the structure's order.", "By Löwdin's projections in the DFT code, Ir1's d orbitals hold 7.86 electrons, and dxy + dx²−y² − (dxz + dyz)/2 − dz² is +0.08, with z along the axis of Vzz; Ir2's d orbitals hold 7.86 electrons, and dxy + dx²−y² − (dxz + dyz)/2 − dz² is +0.09, with z along the axis of Vzz. These counts move charge from anions to cations, so they compare only between sites with like neighbours, and to about 0.03 electron. A positive imbalance makes Vzz more positive, but uneven p orbitals, which aren't counted, often outweigh it.", "The isomer shift is against Ir metal, from the density at the nucleus by a straight line that is fitted to the measured shifts of 7 sites. So few sites make the known error itself unsure, and five of them are complex ions, which we calculated in salts of our own choice."]}, "run_times": {"this_property": ["r²SCAN single point with electric field gradients (12 atoms, 1,170 k-points): 1.7 min on 4 vCPUs (Intel Xeon).", "r²SCAN single point with electric field gradients on a coarser k-mesh as a check (12 atoms, 540 k-points): 68 s on 4 vCPUs (Intel Xeon).", "r²SCAN single point (12 atoms, 540 k-points): 16 s on 16 vCPUs (AMD EPYC).", "Together these used 16 vCPU-minutes."]}}